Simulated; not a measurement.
{"formula": "ZrSe3", "space_group": "P2_1/m", "property": "band gap's change with temperature", "method": {"name": "the non-adiabatic theory of Allen, Heine and Cardona, with r²SCAN's electrons and harmonic phonons from displaced atoms in a supercell", "program": "VASP 6.6.1, with our DFT code for the Born charges and the electronic permittivity; UPET 0.3.1 for the learned potentials; phonopy 4.13.0 to test the phonons; and our own scripts for the force constants, the longest polar waves and Fröhlich's estimate", "known_error": "In our tests on tetrahedral group IV, III–V and II–VI semiconductors, 12 slopes near 300 K were typically 12% off measurement, mostly too gentle, and 15 zero-point shifts 40% off (most against the values in Miglio et al., arXiv:2011.12765), mostly too large in size, but other crystals may err far more: in LiH the method missed nearly all of the gap's measured fall from 0 to 300 K."}, "notes": ["Each shift, and each change of the cell, is from the static crystal, whose atoms are at rest. A band edge's shift is positive upward in energy. The edges' wave vectors are the ground state's, and a real or warm crystal may order its valleys otherwise. Excitons, spin–orbit coupling and the phonons' anharmonicity are left out.", "The phonons were calculated in one supercell, of 96 atoms and with one wave vector for its electrons, and interpolated to a mesh of 20×20×8, with a correction for longer polar waves.", "The vibrations are calculated without rVV10, in the cell that was relaxed with it.", "In our tests on layered HfS₂ and MoSe₂, the gap's fall from 0 to 300 K at a fixed lattice was a fifth and a half of the measured one (PMC9502516 and PMC8978178), and the expansion made both misses larger.", "Fröhlich's binding, αħω, is what the field of the polar phonons alone would give a carrier at its band edge, and is only for comparison. Its mass is the square of the mean of √m over directions and over the edge's bands, a polar phonon's energy from the edge.", "A band edge's k is in the reciprocal vectors of the cell that is given."], "caution": "Some of these results are doubtful; see the notes after them.", "structure": {"cell": {"a": 5.438, "b": 3.762, "c": 9.494, "beta": 97.56}, "sites": [["Zr", "2e", 0.2144, 0.25, 0.3435], ["Se", "2e", 0.0446, 0.25, 0.8267], ["Se", "2e", 0.6141, 0.25, 0.8326], ["Se", "2e", 0.737, 0.25, 0.4456]], "relaxed_in": "r²SCAN+rVV10", "starting_structure": "a measured one from the Crystallography Open Database"}, "values": {"slope_at_300_K_meV_per_K": null, "zero_point_shift_meV": null, "shift_at_300_K_meV": null, "change_from_0_to_300_K_meV": null, "band_gap_at_300_K_in_r²SCAN+rVV10_eV": null, "by_vibrations_at_a_fixed_lattice": {"slope_at_300_K_meV_per_K": -0.28, "zero_point_shift_meV": -72, "shift_at_300_K_meV": -120}, "valence_edge_at_a_fixed_lattice": {"at": "a point near k = (0.1, 0, −0.01)", "slope_at_300_K_meV_per_K": 0.15, "zero_point_shift_meV": 26, "shift_at_300_K_meV": 58}, "conduction_edge_at_a_fixed_lattice": {"at": "the zone-boundary point k = (0.5, 0, 0)", "slope_at_300_K_meV_per_K": -0.13, "zero_point_shift_meV": -45, "shift_at_300_K_meV": -61}, "frohlich_coupling": {"hole": 0.46, "electron": 0.54}, "frohlich_binding_meV": {"hole": 12, "electron": 15}, "frohlich_mass_m_e": {"hole": 0.82, "electron": 0.75}, "mean_electronic_permittivity": 9.3, "mean_static_permittivity": 12.4, "mean_polar_phonon_meV": 27, "mean_phonon_meV": 19, "rms_displacement_along_one_axis_pm": {"Se": {"0 K": 4.4, "300 K": 10.3}, "Zr": {"0 K": 3.7, "300 K": 8.4}}}, "ground_state": {"method": "r²SCAN+rVV10", "program": "our DFT code", "energy_above_hull_meV_per_atom": 0, "band_gap_eV": 0.61, "magnetic_order": "none"}, "notes_on_the_results": {"notes": ["The thermal expansion is left out, since in the learned potential PET-OMAD, which relaxes the structure in place of DFT, some modes change so steeply with strain that the approximation fails by 300 K, as it does near a soft mode or in a very anharmonic crystal.", "Taken at face value it gives a mean linear coefficient of 25.0 × 10⁻⁶/K.", "Without the expansion there are no totals, and the values at a fixed lattice aren't those of a real crystal.", "Halving that mesh moves the shifts at 0 and 300 K by 10 and 8 meV, and the slope by 0.01 meV/K.", "In VASP's runs for the vibrations, the gap between the wave vectors of the ground state's edges is 0.64 eV before any shift.", "The learned potential has no dispersion forces, which layers, chains and molecules need, and that may be why its expansion fails.", "The modes that slide and bend the layers are therefore rough, and so is the slope, which they feed.", "The remaining notes are on the crystal's structure and ground state.", "At its size, the gap in r²SCAN+rVV10 is typically 20 to 40% too narrow, by our tests, and can be under half the real one."]}, "run_times": {"this_property": ["Our DFT code, r²SCAN single point (8 atoms, 120 k-points): 46 s on 4 vCPUs (Intel Xeon).", "Our DFT code, r²SCAN DFPT permittivity and Born charges with their ground state (8 atoms, 120 k-points, 480-point k-mesh for the density and further k-points of its own for the field's response): 1.9 min on 16 vCPUs (AMD EPYC).", "The learned potential PET-OMAD, relaxation, and quasi-harmonic phonons in supercells (8-atom unit cell): 1.9 min on 4 vCPUs (AMD EPYC).", "Our DFT code, r²SCAN+rVV10 single point with band energies, 3 runs (8 atoms, 120 k-points): from 12 s (bands at 1 k-point) to 14 s (bands at 10 k-points) on 4 vCPUs (Intel Xeon), summing to 38 s."]}}